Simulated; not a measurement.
{"reaction": "AsH2Cl → AsH + HCl", "what": "Reductive elimination of H–Cl from chloroarsine, in the gas", "about": "Each species is calculated as one uncharged molecule in vacuum, in its lowest form found, whatever its form in a real solid, liquid or vapour. Molecules are chosen to fill series, and some have never been made.", "series": ["Reductive elimination of H–Cl from MH2Cl, in the gas", "Reductive elimination of H–X from AsH2X, in the gas"], "method": {"program": "The DFT code, in Gaussian basis sets, with all electrons and scalar relativity (X2C).", "structures": "Shapes, conformers and spins were searched with the learned potential OrbMol-v2. The lowest few of each spin were then relaxed in PBE0-D3(BJ), which also gave the harmonic vibrations. That used x2c-TZVPPall on C and H, and the energies' basis on other atoms.", "energies": "Single points on those structures, each with a search for lower electronic states, in x2c-TZVPPall (quadruple zeta from K on) with added diffuse functions, and with no counterpoise correction. Open shells are unrestricted, and so is a singlet where that lowers it. Each species has the spin that is lowest in ωB97M-V, which is the main method. ωB97M(2) is a double hybrid.", "CCSD(T)": "On restricted Hartree–Fock orbitals, in x2c-TZVPPall, plus MP2's change on going to x2c-QZVPPall with added diffuse functions. Hf to Hg instead have cc-pwCVTZ-PP and cc-pwCVQZ-PP, with core potentials. The valence is correlated, with any shells just under it, and the rest is frozen. It isn't extrapolated to a complete basis.", "thermal_terms": "An ideal gas at 1 bar, of rigid rotors with PBE0-D3(BJ)'s unscaled harmonic vibrations. The entropy of modes under about 100 cm⁻¹ is damped by Grimme's formula. Only one conformer counts, so entropies and free energies of floppy molecules are rough. All the methods share these terms, and the spin–orbit shift.", "charges_and_bond_orders": "Intrinsic charges and spin populations come from the DFT code's own form of intrinsic atomic orbitals, and bond orders are Wiberg–Mayer indices in similar orbitals.", "spin_orbit_coupling": "Only degenerate radicals' first-order lowering is counted, from their PBE0 orbitals, or for a free atom from the DFT code's built-in PBE atom."}, "check_against_measurements": "This reaction counts as unchecked, as the check had too few cases like it. On 16 measured enthalpies of reductive elimination (of H2, CH4, SiH4 or a halogen, mostly from groups 13 and 14), ωB97M-V is off by a mean of 11 kJ/mol (3.7%), and passes the marks that were set beforehand.", "check_of_the_search": "Of 139 random reactions that were searched again, with 2.5 times the effort and other random starts, 0 of 263 species and 2 of 32 saddles came out over 4 kJ/mol lower. The largest fall in a barrier was 41 kJ/mol (13%). The reaction enthalpies moved by a mean of 0.1 kJ/mol (0.04%). That leaves out 1 whose repeat hadn't ended.", "doubts": ["Some of these results are doubtful; see the notes after them."], "products_less_reactants": {"enthalpy_at_298_K_kJ_per_mol": {"ωB97M-V": 165.4, "PBE0-D3(BJ)": 171.3, "r²SCAN-D4": 169.0, "ωB97M(2)": 169.2, "CCSD(T)": 158.2}, "agreement": "The 5 values agree on its sign. They span 13 kJ/mol, or 8% of ωB97M-V's.", "its_parts_kJ_per_mol": {"ωB97M-V electronic energy": 172.1, "spin–orbit shift": -0.7, "PBE0-D3(BJ) zero-point energy": -12.6, "heating to 298 K": 6.7}, "PBE0-D3(BJ)_entropy_at_298_K_J_per_mol_K": 126, "ωB97M-V_Gibbs_energy_at_1_bar_kJ_per_mol": {"298 K": 128, "500 K": 102, "700 K": 76}, "D3(BJ)_dispersion's_part_of_PBE0's_value_kJ_per_mol": 4.4}, "barrier": {"path": "One step, in the reactant's spin, in which a hydrogen moves from the centre to the ligand, which leaves. No other mechanism was searched, and one may be faster. No saddle in the product's spin was searched, nor the crossing to it, so the real rate may be higher or lower by powers of ten.", "search": "It's the lowest found in 16 tries with the learned potential OrbMol-v2, refined in PBE0-D3(BJ). It was followed downhill to both sides in PBE0-D3(BJ) too.", "check_against_measurements": "This reaction counts as unchecked, as the check had too few cases like it. A check on 9 measured activation energies (of β-hydride elimination from alkyls of B, Al and Ga, and of the decay of SiH4, Si2H6 and GeH4) missed its marks, as only 5 gave a saddle in PBE0. With ωB97M-V added for such saddles, 9 of the same cases give one, and ωB97M-V is off by a mean of 10 kJ/mol (6.3%), and most on Si2H6, whose saddle lies under its products. Its changes between like molecules are 83% off, and too few are clear for a verdict.", "notes": ["The saddle is a singlet, and leads to products of that spin or to their complex. Reaching the triplet product needs a change of spin, and a saddle in that spin may lie lower."], "from_the_separate_reactants_to_the_saddle_without_tunnelling": {"enthalpy_at_298_K_kJ_per_mol": {"ωB97M-V": 228.8, "PBE0-D3(BJ)": 221.9, "r²SCAN-D4": 215.5, "ωB97M(2)": 237.3, "CCSD(T)": 231.2}, "agreement": "The 5 values agree on its sign. They span 22 kJ/mol, or 10% of ωB97M-V's.", "its_parts_kJ_per_mol": {"ωB97M-V electronic energy": 241.2, "spin–orbit shift": 0.0, "PBE0-D3(BJ) zero-point energy": -13.3, "heating to 298 K": 0.9}, "PBE0-D3(BJ)_entropy_at_298_K_J_per_mol_K": 13, "ωB97M-V_Gibbs_energy_at_1_bar_kJ_per_mol": {"298 K": 225, "500 K": 222, "700 K": 220}, "D3(BJ)_dispersion's_part_of_PBE0's_value_kJ_per_mol": 0.0}, "saddle_in_PBE0-D3(BJ)": {"imaginary_wavenumber_cm⁻¹": 544, "breaking": [{"bond": "As–H", "length_Å": 1.881, "order": 0.35}, {"bond": "As–Cl", "length_Å": 2.747, "order": 0.45}], "forming": [{"bond": "Cl–H", "length_Å": 1.414, "order": 0.62}], "moving_hydrogen's_intrinsic_charge_e": 0.18, "centre's_intrinsic_charge_e": 0.04, "atoms_Å": "As 0.000 0.000 0.000; H -0.296 1.263 0.799; H 1.489 0.875 -0.745; Cl 2.630 0.789 0.086"}}, "rates": {"method": "Transition-state theory for this one path, with no tunnelling or recrossing. It's capped where the step or its reverse would outrun the collisions of hard spheres 5 Å across. No saddle in the product's spin was searched, nor the crossing to it, so the real rate may be higher or lower by powers of ten. It's the forward rate alone, in the high-pressure limit, so a small molecule at a reactor's pressure can be far slower, and a surface far faster. The rates aren't checked against measurements, and an error of 10 kJ/mol changes one 8-fold at 300 °C. The methods share their entropies, whose error can be tenfold too, and isn't in the spread.", "200 °C": {"log10_of_the_rate_per_s": {"ωB97M-V": -11.6, "PBE0-D3(BJ)": -10.8, "r²SCAN-D4": -10.1, "ωB97M(2)": -12.5, "CCSD(T)": -11.8}, "spread_across_methods_in_powers_of_ten": 2.4, "in_ωB97M-V": {"set_by": "the saddle", "ΔH_kJ_per_mol": 229, "log10_of_the_prefactor_of_exp(−ΔH/RT)_per_s": 13.7}}, "300 °C": {"log10_of_the_rate_per_s": {"ωB97M-V": -7.1, "PBE0-D3(BJ)": -6.5, "r²SCAN-D4": -5.9, "ωB97M(2)": -7.9, "CCSD(T)": -7.3}, "spread_across_methods_in_powers_of_ten": 2.0, "in_ωB97M-V": {"set_by": "the saddle", "ΔH_kJ_per_mol": 229, "log10_of_the_prefactor_of_exp(−ΔH/RT)_per_s": 13.8}}, "400 °C": {"log10_of_the_rate_per_s": {"ωB97M-V": -3.9, "PBE0-D3(BJ)": -3.4, "r²SCAN-D4": -2.9, "ωB97M(2)": -4.6, "CCSD(T)": -4.1}, "spread_across_methods_in_powers_of_ten": 1.7, "in_ωB97M-V": {"set_by": "the saddle", "ΔH_kJ_per_mol": 229, "log10_of_the_prefactor_of_exp(−ΔH/RT)_per_s": 13.8}}}, "species": [{"species": "AsH2Cl", "name": "chloroarsine", "formula": "H2AsCl", "spin": "singlet", "starts_relaxed": {"by the learned potential": 16, "by DFT, until clearly higher": 3}, "in_PBE0-D3(BJ)": {"bonds_to_the_centre": [{"ligand": "H", "count": 2, "distances_Å": {"As–H": 1.523}, "bond_order": 0.97, "relaxed_force_constant_N_per_m": 278, "ligand's_intrinsic_charge_e": -0.01}, {"ligand": "Cl", "count": 1, "distances_Å": {"As–Cl": 2.188}, "bond_order": 0.91, "relaxed_force_constant_N_per_m": 233, "ligand's_intrinsic_charge_e": -0.32}], "angles_degrees": {"Cl–As–H": [95], "H–As–H": [91]}, "centre's_charge_e": {"intrinsic": 0.34, "Bader": 1.01}, "dipole_moment_D": 1.95, "highest_filled_level_eV": -7.9, "orbital_gap_eV": 6.37, "zero_point_energy_kJ_per_mol": 43.5, "entropy_at_298_K_J_per_mol_K": 269, "strongest_harmonic_infrared_bands_[cm⁻¹,km/mol]": [[405, 41], [760, 14], [996, 14], [2176, 87], [2190, 90]], "atoms_Å": "As 0.000 0.000 0.000; H -0.745 1.063 0.797; H 0.137 0.950 -1.182; Cl 1.963 0.459 0.849"}}, {"species": "AsH", "name": "arsenic monohydride", "formula": "HAs", "spin": "triplet", "⟨S²⟩_in_ωB97M-V": 2.004, "spins_tried": ["singlet", "triplet"], "starts_relaxed": {"by the learned potential": 18, "by DFT, until clearly higher": 2}, "in_PBE0-D3(BJ)": {"bonds_to_the_centre": [{"ligand": "H", "count": 1, "distances_Å": {"As–H": 1.528}, "bond_order": 1.0, "relaxed_force_constant_N_per_m": 274, "ligand's_intrinsic_charge_e": -0.01}], "centre's_charge_e": {"intrinsic": 0.01, "Bader": 0.28}, "centre's_intrinsic_spin_population": 2.05, "dipole_moment_D": 0.14, "highest_filled_level_eV": -6.99, "orbital_gap_eV": 4.14, "zero_point_energy_kJ_per_mol": 12.9, "entropy_at_298_K_J_per_mol_K": 208, "strongest_harmonic_infrared_bands_[cm⁻¹,km/mol]": [[2162, 119]], "atoms_Å": "As 0.000 0.000 0.000; H -1.428 -0.419 0.349"}}, {"species": "HCl", "name": "hydrogen chloride", "formula": "HCl", "smiles": "Cl", "spin": "singlet"}], "notes_on_the_results": {"doubts": ["In ωB97M-V, the saddle is a mixture of spins (⟨S²⟩ is 0.46, against 0.00 for a pure singlet), and its energy isn't corrected for that."]}, "run_times": ["search over shapes, conformers and spins, with the learned potential OrbMol-v2, 3 runs (2 to 4 atoms): 9 to 13 s each on 4 vCPUs (AMD EPYC).", "PBE0-D3(BJ) relaxations and vibrations, in the DFT code, 3 runs (2 to 4 atoms): 4 to 40 s each on 4 vCPUs (AMD EPYC).", "single points in four functionals, with PBE0's charges and bond orders, in the DFT code, 4 runs (2 to 4 atoms): 8 to 23 s each on 4 vCPUs (AMD EPYC).", "CCSD(T) in a triple-zeta basis, and MP2 in a quadruple-zeta one, in the DFT code, 4 runs (2 to 4 atoms): 3 to 8 s each on 4 vCPUs (AMD EPYC).", "search for the saddle point, with the learned potential OrbMol-v2 (4 atoms): 33 s on 4 vCPUs (AMD EPYC).", "PBE0-D3(BJ) saddle search and vibrations, in the DFT code (4 atoms): 111 s on 4 vCPUs (AMD EPYC)."]}